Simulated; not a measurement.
{"formula": "SrMnIrSi2", "space_group": "I-4m2", "property": "relaxed structure and formation energy", "method": {"name": "r²SCAN", "program": "dft", "known_error": "On magnetic metals in our tests, it missed measured formation enthalpies by 0.08 eV per atom and volumes by 2% on average. Its competing phases and elements may have used any of our builds. Put on one zero, their energies agreed within 0.13 meV per atom in nine of ten, but about one magnetic run in fifty ended in another state."}, "notes": ["A learned potential took the relaxation's first steps, and DFT finished it. No distortion of lower symmetry was looked for, except any that an order of spins or orbitals brings, so the crystal may be unstable against one.", "The values with spin–orbit coupling rest on a further run, with no atom moved and the spins started along c. All the others leave it out.", "The hull is built from a list of measured and predicted phases of these elements, in the same method. Most of those were relaxed by a learned potential and then loosely by DFT, which in a few left the potential's cell as it was.", "In our tests the cohesive energies of 22 transition metals missed by 0.4 eV per atom on average, and a compound carries its elements' errors in proportion.", "The states at the Fermi level are averaged over about 0.1 eV.", "Our list of phases has no other structure of this formula, so none was compared.", "r²SCAN can give a metal moments that are too large, or that the real one lacks, and can choose the wrong order."], "caution": "Some of these results are doubtful; see the notes after them.", "structure": {"cell": {"a": 4.08, "c": 10.678}, "sites": [["Sr", "2a", 0, 0, 0], ["Mn", "2c", 0, 0.5, 0.25], ["Ir", "2d", 0, 0.5, 0.75], ["Si", "4e", 0, 0, 0.3727]], "relaxed_in": "r²SCAN", "before_relaxation": {"source": "a calculated one from the Alexandria database", "space_group": "I-4m2", "cell": {"a": 4.093, "c": 10.644}, "sites": [["Sr", "2a", 0, 0, 0], ["Mn", "2c", 0, 0.5, 0.25], ["Ir", "2d", 0, 0.5, 0.75], ["Si", "4e", 0, 0, 0.3714]]}}, "values": {"formation_energy_eV_per_atom": -0.685, "energy_above_hull_meV_per_atom": 24, "cohesive_energy_eV_per_atom": 4.98, "band_gap_eV": 0.0, "states_at_fermi_level_per_eV_per_atom": 0.36, "unenhanced_sommerfeld_coefficient_mJ_per_K2_per_mol_of_atoms": 0.86, "density_g_per_cm3": 7.31, "volume_Å3_per_atom": 17.77, "magnetic_order": "ferromagnetic", "kind_of_order_is_decided_in_this_method": false, "net_moment_μB_per_formula_unit": 2.68, "formation_energy_with_spin_orbit_eV_per_atom": -0.68, "band_gap_with_spin_orbit_eV": 0.0, "states_at_fermi_level_with_spin_orbit_per_eV_per_atom": 0.37, "dimensions_of_bonding": 3, "is_polar": false, "nearest_neighbours_Å": {"Ir–Si": 2.42, "Mn–Si": 2.42, "Sr–Si": 3.19}, "neighbours": {"Sr": "8 Si at 3.19 Å, 4 Mn at 3.36 Å and 4 Ir at 3.36 Å", "Mn": "4 Si at 2.42 Å, 4 Ir at 2.88 Å and 4 Sr at 3.36 Å", "Ir": "4 Si at 2.42 Å, 4 Mn at 2.88 Å and 4 Sr at 3.36 Å", "Si": "2 Mn at 2.42 Å, 2 Ir at 2.42 Å, 1 Si at 2.72 Å and 4 Sr at 3.19 Å"}, "lowest_mixture_of_other_formulas": [{"formula": "SrIr2Si2", "space_group": "I4/mmm", "share_of_atoms": 0.5, "formation_energy_eV_per_atom": -0.959, "structure_is_by_analogy": true}, {"formula": "SrMn2Si2", "space_group": "I4/mmm", "share_of_atoms": 0.5, "formation_energy_eV_per_atom": -0.46, "structure_is_by_analogy": true}], "energy_above_that_mixture_meV_per_atom": 24}, "notes_on_the_results": {"notes": ["The formation energy is relative to fcc Sr (ferromagnetic in r²SCAN, unlike the real metal; the moments lower that metal by about 8 meV per Sr atom), antiferromagnetic δ-Mn (lower in r²SCAN than its usual form), fcc Ir and diamond Si.", "The magnetic order is undecided, since the lowest states are too close to rank with confidence."]}, "run_times": {"relaxation_and_ground_state": ["The learned potential PET-OMat, first guess at the structure, which DFT may not use (5 atoms): 8 s on 4 vCPUs (AMD EPYC).", "r²SCAN single point, 7 runs (spin-polarised): from 8 s (5 atoms, 128 k-points) to 29 s (5 atoms, 12×12×12 k-mesh) on 4 vCPUs (AMD EPYC), summing to 2.2 min.", "r²SCAN single point, 4 runs (spin-polarised): from 13 s (10 atoms, 288 k-points, light settings) to 74 s (20 atoms, 432 k-points) on 16 vCPUs (AMD EPYC), summing to 2.4 min.", "r²SCAN relaxation, 3 runs (spin-polarised): from 10 s (5 atoms, 512 k-points, 5 steps) to 35 s (20 atoms, 120 k-points, 5 steps) on 16 vCPUs (AMD EPYC), summing to 67 s.", "r²SCAN single point with band energies (5 atoms, 12×12×12 k-mesh, bands at 210 k-points, spin-polarised): 13 s on 16 vCPUs (AMD EPYC).", "r²SCAN single point with density of states (5 atoms, 243 k-points, 1,944-point k-mesh for the density of states, spin-polarised): 19 s on 4 vCPUs (AMD EPYC).", "r²SCAN+SOC single point with density of states (5 atoms, 243 k-points, 1,944-point k-mesh for the density of states): 18 s on 16 vCPUs (AMD EPYC).", "Together these used 75 vCPU-minutes."]}}